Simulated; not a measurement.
{"formula": "Li2Ti6O13", "space_group": "C2/m", "property": "point defect", "of": {"defect": "interstitial Ti"}, "method": {"name": "HSE06 supercell at one k-point, with the atoms held where r²SCAN left them after a search in PBEsol, and corrected for its size", "program": "VASP 6.6.1, with our DFT code for the band gap and the permittivities, and pydefect 0.10.1 for the correction"}, "notes": ["Charges from +4 to 0 were calculated, in a supercell of 63 atoms whose images lie 9.5 Å apart. There, at one mean-value k-point, away from Γ, VASP relaxed 14 defect structures with PBEsol, and then, with r²SCAN, the best at each charge that the defect held. A relaxation stops, often at its first step in the second functional, once it is predicted to gain under 4 meV more in the first or 8 meV in the second, and that gain is counted. One that runs out of steps may have up to 50 meV left. The size correction (after Kumagai and Oba) uses a static permittivity of 15 to 43 by axis.", "VASP then ran HSE06 on five of the defect's structures and on the perfect cell, with the atoms held. Those are the states that were stable in r²SCAN or might become so, with any other spin that lay lowest in PBEsol but that neither of the two could hold, and the hybrid hasn't tested any other charge. The valence-band top is the perfect cell's highest level, moved by r²SCAN's step from its k-point to the true top, and the gap of 4.6 eV is HSE06's by our DFT code.", "Where Ti has a partly filled d or f shell, its levels are less sure, since its structures and spins come from semilocal functionals, and a hybrid too can misplace such a shell.", "Each charge's spin was chosen at a k-point that splits degenerate levels, and in PBEsol unless another came close there, so a higher one may be the true one. Only its likeliest places were calculated, so a lower one may have been missed. Only the nearest neighbours are listed, so longer bonds may be left out.", "In such a compound of Ti, HSE06's gap may be too wide as well as too narrow, and the levels' depths err with it.", "The remaining notes are on the crystal's structure and ground state.", "In a wide-gap oxide of Ti, V, Nb, Ta, Mo or W, the gap in r²SCAN is typically 0 to 15% below the measured edge of absorption, by our tests."], "caution": "Some of these results are doubtful; see the notes after them.", "values": {"host_band_gap_eV": 4.63, "stable_charges": [4, 3, 2, 1, 0], "further_charges_may_be_stable": true, "transition_levels": [{"charges": "+4/+3", "above_valence_band_eV": 2.86, "below_conduction_band_eV": 1.77}, {"charges": "+3/+2", "above_valence_band_eV": 3.67, "below_conduction_band_eV": 0.96}, {"charges": "+2/+1", "above_valence_band_eV": 4.08, "below_conduction_band_eV": 0.55}, {"charges": "+1/0", "above_valence_band_eV": null, "below_conduction_band_eV": null}]}, "structure": {"cell": {"a": 15.377, "b": 3.743, "c": 9.163, "beta": 99.5}, "sites": [["Li", "4i", 0.049, 0, 0.7527], ["Ti", "4i", 0.115, 0, 0.0939], ["Ti", "4i", 0.167, 0, 0.4354], ["Ti", "4i", 0.2295, 0, 0.7711], ["O", "2a", 0, 0, 0], ["O", "4i", 0.0736, 0, 0.2879], ["O", "4i", 0.1292, 0, 0.6129], ["O", "4i", 0.1584, 0, 0.9049], ["O", "4i", 0.2389, 0, 0.2432], ["O", "4i", 0.2958, 0, 0.5725], ["O", "4i", 0.3531, 0, 0.8878]], "relaxed_in": "r²SCAN", "starting_structure": "a measured one from the Crystallography Open Database"}, "ground_state": {"method": "r²SCAN", "program": "our DFT code", "energy_above_hull_meV_per_atom": 27, "magnetic_order": "none"}, "notes_on_the_results": {"notes": ["As the Fermi level rises through the gap, the defect's charge goes from +4 to +3, then +2, then +1, then 0. (+4/+3) lies 2.86 eV above the valence-band top and 1.77 eV below the conduction-band bottom. (+3/+2) lies 3.67 eV above the valence-band top and 0.96 eV below the conduction-band bottom. (+2/+1) lies 4.08 eV above the valence-band top and 0.55 eV below the conduction-band bottom. (+1/0) isn't settled: at a charge of 0, a further electron may well be held like the one before it, but this method can't show by how much. It isn't known whether the defect can turn negative.", "Counting from the valence-band top, the study from r²SCAN's energies, in the same gap, has (+4/+3) at 3.00 eV; (+3/+2) at 3.51 eV; (+2/0) at 4.28 eV. Not all of that study's levels are settled.", "At a charge of +4, it has 5 O at 1.84 to 2.12 Å. At a charge of +3, with one unpaired electron and 84% of the atoms' spin on one Ti, it has 5 O at 1.94 to 2.10 Å. At a charge of +2, with two unpaired electrons and 63% of the atoms' spin on one Ti, it has 5 O at 1.97 to 2.13 Å. At a charge of +1, with one unpaired electron and 69% of the atoms' spin on two Ti, it has 5 O at 2.01 to 2.16 Å.", "At a charge of +1, HSE06 leaves a force of 1.1 eV/Å, net of any in the perfect cell, on an atom, so that state might gain up to some tenths of an eV by relaxing.", "These further numbers aren't settled. By HSE06's own states, at +4, +3, +2, +1 and 0, (+1/0) lies 0.57 eV inside the conduction band."], "on_the_method": {"known_error": "This sort of defect wasn't checked systematically, but donors' levels deeper than 0.1 eV were 0.3 eV from measured ones on average, and anion vacancies' 0.5 eV."}}, "run_times": {"this_property": ["Our DFT code, r²SCAN single point (21 atoms, 36 k-points): 12 s on 4 vCPUs (Intel Xeon).", "Our DFT code, HSE06 single point with band energies (21 atoms, 25 k-points, bands at 5 k-points): 92 s on 16 vCPUs (Intel Xeon).", "Our DFT code, r²SCAN single point with band energies (21 atoms, 80 k-points, bands at 4 k-points): 22 s on 4 vCPUs (Intel Xeon).", "Our DFT code, r²SCAN DFPT Γ-point phonons, permittivity and Born charges with their ground state (21 atoms, 36 k-points, further k-points of its own for the field's response): 48 s on 16 vCPUs (AMD EPYC).", "pydefect, finite-size charge corrections, 21 runs: 2 to 3 s each on 4 vCPUs, summing to 52 s.", "Its runs, timed or not, include those on the perfect crystal, and the semilocal search for the defect's structures."]}}